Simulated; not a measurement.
{"formula": "Mg5Ga4Bi", "space_group": "P4/mmm", "property": "plasma frequency and Fermi velocity", "method": {"name": "r²SCAN", "program": "The DFT code and BoltzTraP2 26.3.1", "known_error": "In our tests on 28 metals, its plasma frequencies missed the measured ones by 13% in the median and were mostly too high, most of all in the magnets Fe and FeSn, at 1.7 and 2.6 times the measured."}, "notes": ["BoltzTraP2 interpolated the bands from 4520 irreducible k-points. The sums over the Fermi surface are at 300 K, without spin–orbit coupling. The plasma frequency is Drude's, unscreened. All electrons are taken to have one mean free path λ, which isn't calculated. Correlations that make electrons heavier are left out."], "structure": {"cell": {"a": 3.308, "c": 18.587}, "sites": [["Mg", "1a", 0, 0, 0], ["Mg", "2g", 0, 0, 0.1839], ["Mg", "2g", 0, 0, 0.3699], ["Ga", "2h", 0.5, 0.5, 0.0915], ["Ga", "2h", 0.5, 0.5, 0.2777], ["Bi", "1d", 0.5, 0.5, 0.5]], "relaxed_in": "r²SCAN", "starting_structure": "a calculated one from the Alexandria database"}, "values": {"plasma_frequency_eV": 8.7, "rms_fermi_velocity_1e5_m_per_s": 13.2, "resistivity_times_mean_free_path_1e-16_ohm_m2": 8.98, "lowest_plasma_frequency_eV": 6.89, "highest_plasma_frequency_eV": 9.48, "resistivity_times_mean_free_path_along_best_axis_1e-16_ohm_m2": 7.82, "resistivity_times_mean_free_path_along_worst_axis_1e-16_ohm_m2": 12.8}, "ground_state": {"method": "r²SCAN", "program": "dft", "energy_above_hull_meV_per_atom": 114, "magnetic_order": "none"}, "notes_on_the_results": {"notes": ["The plasma frequency is 9.48 eV in the ab plane and 6.89 along c, with a root mean square of 8.70. On their own k-mesh, these sums have 0.34 states per eV and atom at the Fermi level.", "The resistivity times λ is 7.82 × 10⁻¹⁶ Ω m² in the ab plane and 12.8 along c, with a harmonic mean of 8.98."]}, "run_times": {"this_property": ["r²SCAN single point with band energies (10 atoms, 288 k-points, bands at 56 k-points): 19 s on 4 vCPUs (AMD EPYC).", "r²SCAN single point with band energies, 12 runs (10 atoms, 288 k-points): from 10 s (bands at 126 k-points) to 36 s (bands at 1,507 k-points) on 16 vCPUs (AMD EPYC), summing to 4.2 min.", "BoltzTraP2, band interpolation and Boltzmann transport, 5 runs (10 atoms, 10 bands): from 13 s (288 irreducible k-points) to 41 s (1,680 irreducible k-points) on 4 vCPUs (AMD EPYC), summing to 1.7 min.", "BoltzTraP2, band interpolation and Boltzmann transport (10 atoms, 10 bands, 4,520 irreducible k-points): 1.7 min on 32 vCPUs (AMD EPYC).", "Together these used 2.1 vCPU-hours."]}}